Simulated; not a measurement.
{"material": "Pd₂Ge on AlAs(110)", "family": "semiconductors under one contact", "design": {"semiconductor": "AlAs", "face": "(110)", "contact": "Pd2Ge"}, "name": "Pd₂Ge on AlAs(110)", "semiconductor": "AlAs", "semiconductor_face": "(110)", "contact": "Pd2Ge", "contact_structure": "Fe₂P type", "contact_space_group": "P-62m", "spin": "none, so any magnetic order is left out", "terminating_element": null, "segregated_element": null, "method": "Periodic cells of alternating semiconductor and contact, each with two interfaces and its own orientation of the contact, which takes the strain. The learned potential PET-MAD chose each cell's endings and arrangement. Our DFT code then relaxed all but the semiconductor's middle in r²SCAN (PAW, 480 eV). A barrier joins r²SCAN's Fermi level to the bulk's HSE06 band edges through the electrostatic potential in that middle, with spin–orbit coupling in the valence edge. It and the interface energy are means of the cell's two interfaces. The interface energy is against the bulk semiconductor and the strained contact, whose strain energy is the learned potential's, at the chemical potentials given, which are in the middle of any range that is left free, and against the pure element for any added atoms. That with no reservoir has each cell at the potentials that favour it least, of those that the two crystals allow. A relaxation has settled once its forces are under 0.12 eV/Å and the next step promises under 0.03 eV, or once they are under 0.35 eV/Å and two steps have gained under 0.03 eV.", "check_against_measurements": {"summary": "The calculated electron barriers were compared with 84 published values, for cleanly laid metals and a few silicides on 16 semiconductors, and their difference between two semiconductors under one contact was 0.42 eV off (root mean square), or 0.38 eV without two partly finished cases. Diamond, SiC, GaN and ZnO were then set aside, as their barriers had been 0.6 to 1.2 eV off in separate checks of changing the contact, and on the other eleven it was 0.30 eV off, against 0.58 eV for predicting none, with barriers that were 0.16 eV too low on average, and nearly 0.4 eV on ZnS, ZnTe and CdTe. The difference between two contacts on one III–V crystal was worse than predicting none, and so was that between two nitrides or other such compounds on Si or Ge. On Ge, counting a later comparison, six of the seven contacts that were calculated under 0.35 eV measure 0.49 to 0.60. The ordered alloys, InAs, GaSb, AlSb, AlP, BP, BAs, BeTe, CdSe, the polar faces of CdS, compound contacts on any of these but Si and Ge, hole barriers, interface energies and the effect of changing the face are unchecked.", "properties": {"electron barrier": {"bar": "missed, with an error in a change of 0.42 eV, against a bar of 0.40 and 1.50 for predicting no change, once two partly finished cases are counted", "least_change_taken_as_resolved": "0.45 eV"}}, "failed": {"a barrier's change between two contacts on one III–V crystal": "an error in a change of 0.22 eV, against a bar of 0.40 and 0.17 for predicting no change", "a barrier's change between two nitrides or other such compounds on Si or Ge": "an error in a change of 0.36 eV, against a bar of 0.40 and 0.26 for predicting no change"}}, "notes": ["arsenic's chemical potential is against its layers as r²SCAN relaxed them, which lie much further apart than in grey arsenic", "every interface is clean and at 0 K; the search lets the outer 3 to 4 Å of each crystal mix, which for a reactive metal can take up most or all of the contact, as that may be only 11 Å thick", "the search is short and can miss the lowest arrangement, and the barriers have no image lowering or band bending", "the k-mesh is shifted to leave out the zone's centre, so states at a band's very edge aren't sampled; a negative barrier means that the Fermi level lies in the band, and its size is rough", "VASP supplied the band edges' small steps from the k-mesh to the true extrema, and the spin–orbit shift"], "caution": "Some of these results are doubtful; see the notes after them.", "electron_barrier_eV": 1.01, "hole_barrier_eV": 0.98, "hse06_band_gap_eV": 1.99, "interface_energy_J_per_m2": 0.92, "interface_energy_with_no_reservoir_J_per_m2": 1.27, "values_are": "means over the cells", "cells_without_a_result": 0, "barrier_standard_error_eV": 0.08, "barrier_standard_error_is": "from the 0.14 eV by which such a contact's cells usually scatter", "chemical_potentials_against_the_elements_eV": {"Al": -0.63, "As": -0.63, "Pd": -0.4, "Ge": -0.8}, "cells": [{"contact_face": "(10-10)", "contact_strains_percent": [4.0, -6.3], "area_angstrom2": 68.4, "formula": "Al44As41Ge22Pd50", "electron_barrier_eV": 0.91, "hole_barrier_eV": 1.09, "interface_energy_J_per_m2": 0.86, "k_mesh": [4, 4, 1], "largest_force_eV_per_angstrom": 0.065, "relaxation_settled": true, "thickest_mixed_layer_angstrom": 1.6, "contact_atoms": 72, "contact_atoms_over_3.6_angstrom_from_the_semiconductors": 48, "structure_from_the_learned_potential": {"lattice_angstrom": [[4.014, 5.676, 0.0], [-8.028, 5.676, 0.0], [0.061, 0.061, 44.041]], "species": ["Ge", "Pd", "Pd", "Pd", "Pd", "Pd", "Ge", "Ge", "Pd", "Pd", "Pd", "Ge", "Al", "Ge", "Pd", "Pd", "Pd", "Pd", "Al", "Al", "As", "As", "As", "Al", "As", "As", "As", "Al", "Al", "Al", "Al", "Al", "Al", "As", "As", "As", "Al", "As", "Al", "As", "Al", "As", "Al", "As", "Al", "As", "Al", "As", "Al", "As", "Al", "As", "Al", "As", "Al", "As", "Al", "As", "Al", "As", "Al", "As", "Al", "As", "Al", "As", "Al", "As", "Al", "As", "Al", "As", "Al", "As", "Al", "As", "Al", "As", "As", "As", "As", "Al", "Al", "Al", "Al", "As", "Al", "Al", "As", "As", "Al", "As", "As", "Al", "As", "Al", "Al", "As", "Al", "Al", "As", "Pd", "Pd", "Pd", "Al", "Pd", "Pd", "Pd", "Pd", "Pd", "Ge", "Ge", "Pd", "Pd", "Pd", "Ge", "Ge", "Ge", "Pd", "Pd", "Pd", "Pd", "Pd", "Pd", "Ge", "Ge", "Ge", "Pd", "Pd", "Pd", "Pd", "Pd", "Pd", "Ge", "Ge", "Ge", "Pd", "Pd", "Pd", "Pd", "Pd", "Pd", "Ge", "Ge", "Ge", "Pd", "Pd", "Pd", "Pd", "Pd", "Pd", "Ge", "Ge", "Ge", "Pd", "Pd", "Pd"], "cartesian_positions_angstrom": [[-4.106, 7.232, -16.232], [-1.691, 7.717, -16.244], [0.894, 5.878, -16.206], [-5.815, 4.944, -16.191], [-4.551, 9.728, -16.143], [-0.458, 1.282, -16.123], [1.034, 3.396, -16.002], [-1.529, 5.195, -15.944], [-3.005, 3.086, -15.937], [-5.898, 7.293, -14.598], [-3.535, 5.578, -14.416], [-0.929, 9.169, -14.274], [-3.569, 11.161, -14.233], [1.846, 7.104, -14.178], [-0.63, 6.611, -13.924], [-3.254, 8.392, -13.888], [1.91, 4.612, -13.816], [-0.134, 2.648, -13.561], [-2.475, 6.616, -12.34], [-5.759, 8.18, -12.354], [-0.107, 4.794, -12.257], [-4.103, 10.022, -12.12], [-3.885, 4.409, -12.043], [-1.954, 2.959, -11.94], [-6.006, 7.131, -10.109], [2.048, 7.119, -10.025], [-2.025, 7.062, -9.981], [-3.975, 11.371, -10.052], [0.023, 5.712, -9.98], [-4.048, 5.668, -9.91], [-6.008, 8.513, -8.047], [-1.985, 2.839, -8.007], [-2.043, 8.53, -8.016], [-4.021, 9.952, -8.051], [0.023, 4.244, -8.029], [-4.028, 4.201, -7.988], [-4.014, 5.676, -6.021], [-2.007, 7.095, -6.021], [-8.028, 5.676, -6.021], [-6.021, 7.095, -6.021], [0.0, 5.676, -6.021], [-2.007, 1.419, -6.021], [-2.007, 8.514, -4.014], [-4.014, 4.257, -4.014], [-6.021, 8.514, -4.014], [-4.014, 9.934, -4.014], [-2.007, 2.838, -4.014], [0.0, 4.257, -4.014], [-4.014, 5.676, -2.007], [-2.007, 7.095, -2.007], [0.0, 0.0, -2.007], [-6.021, 7.095, -2.007], [0.0, 5.676, -2.007], [-2.007, 1.419, -2.007], [-2.007, 8.514, 0.0], [-4.014, 4.257, 0.0], [-6.021, 8.514, 0.0], [-4.014, 9.934, 0.0], [-2.007, 2.838, 0.0], [0.0, 4.257, 0.0], [-4.014, 5.676, 2.007], [-2.007, 7.095, 2.007], [-8.028, 5.676, 2.007], [-6.021, 7.095, 2.007], [0.0, 5.676, 2.007], [-2.007, 1.419, 2.007], [-2.007, 8.514, 4.014], [-4.014, 4.257, 4.014], [2.007, 2.838, 4.014], [-4.014, 9.934, 4.014], [-2.007, 2.838, 4.014], [0.0, 4.257, 4.014], [-4.014, 5.676, 6.021], [-2.007, 7.095, 6.021], [-8.028, 5.676, 6.021], [-6.021, 7.095, 6.021], [0.0, 5.676, 6.021], [-2.007, 1.419, 6.021], [-4.016, 4.214, 7.998], [-4.017, 9.956, 8.05], [0.0, 4.265, 8.062], [-2.03, 8.52, 7.992], [-6.022, 8.528, 8.032], [-1.99, 2.818, 8.047], [-4.068, 5.705, 9.91], [-2.022, 7.037, 9.954], [-4.0, 11.396, 10.05], [0.005, 5.638, 10.116], [-6.014, 7.145, 10.079], [1.992, 7.093, 10.085], [-2.125, 8.49, 11.88], [-4.039, 4.22, 11.941], [-4.015, 10.015, 12.074], [-1.877, 2.908, 12.044], [0.098, 4.317, 12.184], [-5.999, 8.476, 12.202], [-4.337, 6.117, 13.603], [-1.918, 6.814, 13.728], [-7.395, 5.49, 14.176], [-0.508, 8.909, 14.263], [1.882, 7.392, 14.278], [-6.059, 7.558, 14.487], [-0.504, 3.662, 14.575], [-5.393, 5.058, 15.74], [-1.532, 5.398, 16.019], [-4.184, 9.734, 16.069], [-0.357, 1.205, 16.061], [0.881, 6.049, 16.112], [-1.772, 7.891, 16.13], [-2.98, 3.263, 16.137], [1.383, 3.672, 16.111], [-4.136, 7.252, 16.189], [-0.606, 3.633, 17.651], [-6.104, 7.427, 17.676], [-3.339, 5.529, 17.745], [-0.805, 9.185, 18.06], [-3.457, 11.042, 18.06], [1.886, 7.281, 18.096], [-3.421, 8.321, 18.478], [2.031, 4.595, 18.382], [-0.704, 6.445, 18.406], [-5.401, 5.531, 19.691], [-0.03, 1.739, 19.723], [-2.671, 3.601, 19.691], [-2.766, 6.316, 20.055], [-5.511, 8.22, 20.029], [-0.124, 4.423, 20.001], [-1.326, 8.39, 20.393], [-4.034, 10.285, 20.406], [1.328, 6.464, 20.405], [-3.694, 7.901, 21.986], [1.664, 4.104, 22.012], [-1.024, 6.004, 22.005], [-2.13, 10.122, 22.002], [3.24, 6.341, 22.015], [0.564, 8.228, 21.993], [-3.719, 5.051, 21.996], [-6.365, 6.937, 22.023], [-1.016, 3.161, 22.0], [-1.355, 8.38, 23.591], [-4.013, 10.269, 23.622], [1.338, 6.491, 23.594], [-2.818, 6.321, 23.984], [-5.466, 8.208, 23.991], [-0.12, 4.428, 23.969], [-5.374, 5.515, 24.342], [-0.029, 1.741, 24.318], [-2.696, 3.624, 24.276], [-3.366, 8.356, 25.601], [1.947, 4.54, 25.555], [-0.7, 6.423, 25.54], [-0.755, 9.138, 25.894], [-3.522, 11.085, 25.953], [1.842, 7.307, 25.923], [-3.288, 5.459, 26.336], [-6.056, 7.46, 26.34], [-0.715, 3.671, 26.32]]}, "structure_relaxed_in_r2scan": {"lattice_angstrom": [[4.014, 5.676, 0.0], [-8.028, 5.676, 0.0], [0.084, 0.109, 44.051]], "species": ["Ge", "Pd", "Pd", "Pd", "Pd", "Pd", "Ge", "Ge", "Pd", "Pd", "Pd", "Ge", "Al", "Ge", "Pd", "Pd", "Pd", "Pd", "Al", "Al", "As", "As", "As", "Al", "As", "As", "As", "Al", "Al", "Al", "Al", "Al", "Al", "As", "As", "As", "Al", "As", "Al", "As", "Al", "As", "Al", "As", "Al", "As", "Al", "As", "Al", "As", "Al", "As", "Al", "As", "Al", "As", "Al", "As", "Al", "As", "Al", "As", "Al", "As", "Al", "As", "Al", "As", "Al", "As", "Al", "As", "Al", "As", "Al", "As", "Al", "As", "As", "As", "As", "Al", "Al", "Al", "Al", "As", "Al", "Al", "As", "As", "Al", "As", "As", "Al", "As", "Al", "Al", "As", "Al", "Al", "As", "Pd", "Pd", "Pd", "Al", "Pd", "Pd", "Pd", "Pd", "Pd", "Ge", "Ge", "Pd", "Pd", "Pd", "Ge", "Ge", "Ge", "Pd", "Pd", "Pd", "Pd", "Pd", "Pd", "Ge", "Ge", "Ge", "Pd", "Pd", "Pd", "Pd", "Pd", "Pd", "Ge", "Ge", "Ge", "Pd", "Pd", "Pd", "Pd", "Pd", "Pd", "Ge", "Ge", "Ge", "Pd", "Pd", "Pd", "Pd", "Pd", "Pd", "Ge", "Ge", "Ge", "Pd", "Pd", "Pd"], "cartesian_positions_angstrom": [[-4.094, 7.214, -16.238], [-1.674, 7.768, -16.218], [0.913, 5.891, -16.205], [-5.806, 4.94, -16.185], [-4.521, 9.737, -16.132], [-0.437, 1.321, -16.099], [1.066, 3.413, -16.091], [-1.536, 5.234, -16.015], [-2.974, 3.105, -15.871], [-5.914, 7.308, -14.627], [-3.542, 5.561, -14.422], [-0.982, 9.193, -14.238], [-3.551, 11.166, -14.245], [1.866, 7.08, -14.183], [-0.61, 6.595, -13.944], [-3.295, 8.341, -13.86], [1.896, 4.589, -13.844], [-0.134, 2.635, -13.49], [-2.454, 6.56, -12.349], [-5.735, 8.144, -12.362], [-0.148, 4.785, -12.226], [-4.127, 10.037, -12.149], [-3.942, 4.402, -12.028], [-1.998, 2.971, -11.946], [-5.995, 7.128, -10.101], [2.038, 7.125, -10.016], [-2.012, 7.063, -9.966], [-3.985, 11.38, -10.076], [0.027, 5.706, -9.97], [-4.029, 5.672, -9.904], [-6.001, 8.512, -8.052], [-1.984, 2.84, -8.013], [-2.044, 8.532, -8.022], [-4.019, 9.964, -8.054], [0.028, 4.242, -8.013], [-4.027, 4.202, -7.976], [-4.014, 5.676, -6.021], [-2.007, 7.095, -6.021], [-8.028, 5.676, -6.021], [-6.021, 7.095, -6.021], [0.0, 5.676, -6.021], [-2.007, 1.419, -6.021], [-2.007, 8.514, -4.014], [-4.014, 4.257, -4.014], [-6.021, 8.514, -4.014], [-4.014, 9.934, -4.014], [-2.007, 2.838, -4.014], [0.0, 4.257, -4.014], [-4.014, 5.676, -2.007], [-2.007, 7.095, -2.007], [0.0, 0.0, -2.007], [-6.021, 7.095, -2.007], [0.0, 5.676, -2.007], [-2.007, 1.419, -2.007], [-2.007, 8.514, 0.0], [-4.014, 4.257, 0.0], [-6.021, 8.514, 0.0], [-4.014, 9.934, 0.0], [-2.007, 2.838, 0.0], [0.0, 4.257, 0.0], [-4.014, 5.676, 2.007], [-2.007, 7.095, 2.007], [-8.028, 5.676, 2.007], [-6.021, 7.095, 2.007], [0.0, 5.676, 2.007], [-2.007, 1.419, 2.007], [-2.007, 8.514, 4.014], [-4.014, 4.257, 4.014], [2.007, 2.838, 4.014], [-4.014, 9.934, 4.014], [-2.007, 2.838, 4.014], [0.0, 4.257, 4.014], [-4.014, 5.676, 6.021], [-2.007, 7.095, 6.021], [-8.028, 5.676, 6.021], [-6.021, 7.095, 6.021], [0.0, 5.676, 6.021], [-2.007, 1.419, 6.021], [-4.02, 4.218, 7.992], [-4.017, 9.956, 8.043], [-0.009, 4.269, 8.059], [-2.032, 8.515, 8.006], [-6.027, 8.53, 8.04], [-1.995, 2.82, 8.045], [-4.075, 5.707, 9.913], [-2.026, 7.046, 9.973], [-3.998, 11.405, 10.047], [-0.012, 5.63, 10.134], [-6.012, 7.156, 10.072], [1.972, 7.076, 10.05], [-2.172, 8.506, 11.906], [-4.058, 4.22, 11.94], [-4.05, 10.041, 12.075], [-1.917, 2.862, 12.019], [0.061, 4.23, 12.148], [-5.989, 8.451, 12.237], [-4.327, 6.134, 13.604], [-1.905, 6.777, 13.692], [-7.413, 5.475, 14.194], [-0.467, 8.889, 14.258], [1.911, 7.437, 14.263], [-6.075, 7.53, 14.51], [-0.525, 3.724, 14.619], [-5.38, 5.052, 15.726], [-1.549, 5.414, 16.081], [-4.15, 9.717, 16.076], [-0.363, 1.19, 16.043], [0.881, 6.084, 16.117], [-1.744, 7.916, 16.111], [-2.998, 3.298, 16.179], [1.421, 3.718, 16.069], [-4.104, 7.242, 16.194], [-0.582, 3.616, 17.635], [-6.117, 7.419, 17.655], [-3.371, 5.529, 17.799], [-0.815, 9.162, 18.074], [-3.473, 11.04, 18.055], [1.884, 7.258, 18.116], [-3.411, 8.307, 18.473], [2.035, 4.6, 18.354], [-0.716, 6.438, 18.403], [-5.447, 5.508, 19.692], [-0.038, 1.734, 19.723], [-2.654, 3.577, 19.685], [-2.764, 6.329, 20.074], [-5.511, 8.211, 20.001], [-0.12, 4.422, 19.983], [-1.31, 8.38, 20.398], [-4.064, 10.279, 20.392], [1.321, 6.446, 20.403], [-3.676, 7.931, 21.994], [1.681, 4.123, 22.024], [-1.011, 6.026, 22.015], [-2.137, 10.141, 21.993], [3.255, 6.359, 22.016], [0.591, 8.236, 21.99], [-3.701, 5.081, 21.988], [-6.331, 6.972, 22.013], [-0.989, 3.203, 21.99], [-1.359, 8.374, 23.58], [-4.012, 10.269, 23.644], [1.336, 6.479, 23.609], [-2.801, 6.313, 23.986], [-5.473, 8.228, 23.996], [-0.126, 4.438, 23.972], [-5.37, 5.511, 24.309], [-0.017, 1.75, 24.287], [-2.714, 3.6, 24.271], [-3.352, 8.345, 25.613], [1.946, 4.544, 25.585], [-0.703, 6.439, 25.587], [-0.79, 9.144, 25.865], [-3.511, 11.096, 25.957], [1.896, 7.276, 25.913], [-3.32, 5.443, 26.318], [-6.038, 7.443, 26.316], [-0.736, 3.668, 26.302]]}}, {"contact_face": "(10-10)", "contact_strains_percent": [4.0, -6.3], "area_angstrom2": 68.4, "formula": "Al38As38Ge23Pd54", "electron_barrier_eV": 1.16, "hole_barrier_eV": 0.84, "interface_energy_J_per_m2": 0.94, "k_mesh": [4, 4, 1], "largest_force_eV_per_angstrom": 0.045, "relaxation_settled": true, "thickest_mixed_layer_angstrom": 1.7, "contact_atoms": 77, "contact_atoms_over_3.6_angstrom_from_the_semiconductors": 52, "structure_from_the_learned_potential": {"lattice_angstrom": [[4.014, 5.676, 0.0], [-8.028, 5.676, 0.0], [1.954, 2.654, 42.161]], "species": ["Pd", "Ge", "Pd", "Pd", "Pd", "Pd", "Ge", "Ge", "Pd", "Pd", "Pd", "Ge", "Ge", "Pd", "Pd", "Pd", "Pd", "Al", "Pd", "Al", "As", "Al", "Pd", "As", "As", "As", "As", "As", "Al", "Al", "Al", "Al", "Al", "Al", "As", "As", "As", "Al", "As", "Al", "As", "Al", "As", "Al", "As", "Al", "As", "Al", "As", "Al", "As", "Al", "As", "Al", "As", "Al", "As", "Al", "As", "Al", "As", "Al", "As", "Al", "As", "Al", "As", "Al", "As", "Al", "As", "Al", "As", "Al", "As", "Al", "As", "Al", "As", "As", "As", "As", "Al", "Al", "Al", "As", "Al", "Al", "As", "Al", "As", "As", "Al", "Pd", "As", "Al", "Pd", "Pd", "Pd", "Pd", "Ge", "Pd", "Pd", "Pd", "Ge", "Pd", "Ge", "Pd", "Pd", "Pd", "Pd", "Ge", "Ge", "Ge", "Pd", "Pd", "Pd", "Pd", "Pd", "Pd", "Ge", "Ge", "Ge", "Pd", "Pd", "Pd", "Pd", "Pd", "Pd", "Pd", "Pd", "Pd", "Ge", "Ge", "Ge", "Pd", "Pd", "Pd", "Ge", "Ge", "Ge", "Pd", "Pd", "Pd", "Pd", "Pd", "Pd", "Ge", "Ge", "Ge", "Pd", "Pd", "Pd"], "cartesian_positions_angstrom": [[0.402, 7.903, -16.464], [-4.114, 7.616, -16.184], [-0.99, 3.34, -16.235], [-6.514, 7.103, -16.193], [-2.377, 9.889, -16.157], [-3.442, 5.188, -16.167], [1.401, 3.935, -15.928], [-1.032, 5.856, -16.042], [2.869, 6.053, -15.968], [-2.381, 7.459, -14.528], [-4.712, 9.242, -14.35], [-2.114, 2.134, -14.384], [-7.252, 5.638, -14.22], [-4.266, 3.494, -14.162], [0.512, 2.566, -13.856], [-4.943, 6.325, -13.838], [-0.06, 6.416, -13.596], [-2.356, 5.18, -13.598], [2.764, 6.036, -12.847], [-1.841, 8.338, -12.248], [0.012, 4.391, -12.225], [-5.747, 8.072, -12.16], [-2.184, 3.118, -12.149], [-4.32, 4.676, -11.978], [-3.935, 9.69, -11.843], [1.982, 7.164, -10.18], [-1.938, 7.11, -10.069], [-6.084, 7.085, -9.952], [0.057, 5.649, -10.052], [-4.093, 11.376, -10.028], [-3.997, 5.811, -9.853], [-1.982, 2.792, -8.072], [-1.996, 8.524, -8.045], [-6.039, 8.543, -7.996], [-0.011, 4.256, -8.031], [-4.022, 9.928, -8.025], [-3.983, 4.231, -8.005], [-4.014, 5.676, -6.021], [-2.007, 7.095, -6.021], [-8.028, 5.676, -6.021], [-6.021, 7.095, -6.021], [0.0, 5.676, -6.021], [-2.007, 1.419, -6.021], [-2.007, 8.514, -4.014], [-4.014, 4.257, -4.014], [-6.021, 8.514, -4.014], [-4.014, 9.934, -4.014], [-2.007, 2.838, -4.014], [0.0, 4.257, -4.014], [-4.014, 5.676, -2.007], [-2.007, 7.095, -2.007], [0.0, 0.0, -2.007], [-6.021, 7.095, -2.007], [0.0, 5.676, -2.007], [-2.007, 1.419, -2.007], [-2.007, 8.514, 0.0], [-4.014, 4.257, 0.0], [-6.021, 8.514, 0.0], [-4.014, 9.934, 0.0], [-2.007, 2.838, 0.0], [0.0, 4.257, 0.0], [-4.014, 5.676, 2.007], [-2.007, 7.095, 2.007], [-8.028, 5.676, 2.007], [-6.021, 7.095, 2.007], [0.0, 5.676, 2.007], [-2.007, 1.419, 2.007], [-2.007, 8.514, 4.014], [-4.014, 4.257, 4.014], [2.007, 2.838, 4.014], [-4.014, 9.934, 4.014], [-2.007, 2.838, 4.014], [0.0, 4.257, 4.014], [-4.014, 5.676, 6.021], [-2.007, 7.095, 6.021], [-8.028, 5.676, 6.021], [-6.021, 7.095, 6.021], [0.0, 5.676, 6.021], [-2.007, 1.419, 6.021], [-4.034, 9.957, 7.996], [0.009, 4.215, 8.05], [-4.007, 4.272, 8.072], [-2.007, 8.613, 7.919], [-6.011, 8.511, 8.033], [-2.031, 2.814, 8.082], [-2.016, 6.95, 9.698], [3.928, 5.847, 9.893], [0.06, 5.702, 10.005], [-5.975, 7.062, 10.054], [-4.072, 5.453, 10.282], [1.968, 7.221, 10.19], [-3.943, 9.778, 11.546], [-1.865, 8.498, 11.643], [-2.206, 6.004, 11.973], [-0.149, 4.537, 12.294], [-5.486, 8.124, 12.31], [-1.675, 2.584, 12.457], [-4.239, 4.313, 12.617], [-6.804, 6.073, 12.619], [0.817, 2.955, 14.024], [-0.74, 0.869, 14.059], [0.909, 5.844, 14.116], [-4.484, 9.724, 14.109], [-1.708, 7.761, 14.114], [-3.327, 2.647, 14.264], [-4.471, 6.797, 14.255], [-6.003, 4.559, 14.34], [-1.752, 4.81, 14.347], [-6.897, 6.393, 15.796], [-1.396, 2.48, 15.882], [-4.078, 4.4, 15.874], [-2.65, 6.495, 16.11], [0.059, 4.574, 16.198], [-5.379, 8.421, 16.103], [-0.08, 7.244, 16.494], [2.543, 5.369, 16.458], [-2.788, 9.173, 16.466], [-2.065, 4.472, 17.817], [0.601, 2.57, 17.846], [-4.774, 6.37, 17.75], [-4.669, 3.643, 18.161], [-2.006, 1.757, 18.18], [-7.348, 5.542, 18.109], [-2.108, 7.271, 18.45], [0.572, 5.388, 18.538], [-4.772, 9.17, 18.466], [-3.77, 4.923, 20.123], [-1.121, 3.074, 20.123], [-6.398, 6.772, 20.082], [0.197, 7.76, 20.142], [2.944, 5.859, 20.108], [-2.424, 9.615, 20.089], [-1.359, 5.57, 20.133], [1.365, 3.605, 20.089], [-3.991, 7.415, 20.072], [-2.156, 7.294, 21.763], [0.568, 5.349, 21.671], [-4.761, 9.128, 21.7], [-4.685, 3.675, 22.118], [-1.987, 1.745, 22.049], [-7.322, 5.528, 22.074], [-2.091, 4.496, 22.496], [0.601, 2.518, 22.331], [-4.793, 6.323, 22.435], [-0.015, 7.347, 23.602], [2.601, 5.39, 23.634], [-2.798, 9.208, 23.744], [-2.691, 6.562, 24.106], [0.153, 4.495, 23.982], [-5.376, 8.38, 24.032], [-4.165, 4.445, 24.487], [-1.346, 2.443, 24.376], [-6.871, 6.392, 24.435]]}, "structure_relaxed_in_r2scan": {"lattice_angstrom": [[4.014, 5.676, 0.0], [-8.028, 5.676, 0.0], [1.957, 2.539, 42.152]], "species": ["Pd", "Ge", "Pd", "Pd", "Pd", "Pd", "Ge", "Ge", "Pd", "Pd", "Pd", "Ge", "Ge", "Pd", "Pd", "Pd", "Pd", "Al", "Pd", "Al", "As", "Al", "Pd", "As", "As", "As", "As", "As", "Al", "Al", "Al", "Al", "Al", "Al", "As", "As", "As", "Al", "As", "Al", "As", "Al", "As", "Al", "As", "Al", "As", "Al", "As", "Al", "As", "Al", "As", "Al", "As", "Al", "As", "Al", "As", "Al", "As", "Al", "As", "Al", "As", "Al", "As", "Al", "As", "Al", "As", "Al", "As", "Al", "As", "Al", "As", "Al", "As", "As", "As", "As", "Al", "Al", "Al", "As", "Al", "Al", "As", "Al", "As", "As", "Al", "Pd", "As", "Al", "Pd", "Pd", "Pd", "Pd", "Ge", "Pd", "Pd", "Pd", "Ge", "Pd", "Ge", "Pd", "Pd", "Pd", "Pd", "Ge", "Ge", "Ge", "Pd", "Pd", "Pd", "Pd", "Pd", "Pd", "Ge", "Ge", "Ge", "Pd", "Pd", "Pd", "Pd", "Pd", "Pd", "Pd", "Pd", "Pd", "Ge", "Ge", "Ge", "Pd", "Pd", "Pd", "Ge", "Ge", "Ge", "Pd", "Pd", "Pd", "Pd", "Pd", "Pd", "Ge", "Ge", "Ge", "Pd", "Pd", "Pd"], "cartesian_positions_angstrom": [[0.29, 7.924, -16.484], [-4.083, 7.673, -16.159], [-1.125, 3.396, -16.119], [-6.488, 7.079, -16.116], [-2.426, 9.892, -16.078], [-3.582, 5.2, -16.158], [1.356, 3.907, -15.93], [-1.214, 5.906, -16.408], [2.847, 6.071, -15.836], [-2.284, 7.333, -14.532], [-4.733, 9.22, -14.341], [-2.265, 2.055, -14.292], [-7.232, 5.619, -14.118], [-4.288, 3.419, -14.11], [0.426, 2.487, -13.831], [-4.933, 6.36, -13.773], [0.219, 5.667, -14.38], [-2.271, 5.036, -13.802], [2.665, 5.956, -12.813], [-1.929, 8.407, -12.271], [0.214, 4.44, -12.21], [-5.806, 8.118, -12.125], [-2.031, 3.232, -12.12], [-4.222, 4.662, -12.006], [-3.968, 9.721, -11.78], [1.991, 7.177, -10.17], [-1.937, 7.14, -10.099], [-6.064, 7.071, -9.938], [0.051, 5.695, -10.031], [-4.091, 11.398, -9.967], [-3.971, 5.794, -9.864], [-1.984, 2.802, -8.071], [-1.986, 8.524, -8.051], [-6.035, 8.543, -7.995], [-0.009, 4.264, -8.037], [-4.013, 9.921, -8.007], [-3.976, 4.239, -8.0], [-4.014, 5.676, -6.021], [-2.007, 7.095, -6.021], [-8.028, 5.676, -6.021], [-6.021, 7.095, -6.021], [0.0, 5.676, -6.021], [-2.007, 1.419, -6.021], [-2.007, 8.514, -4.014], [-4.014, 4.257, -4.014], [-6.021, 8.514, -4.014], [-4.014, 9.934, -4.014], [-2.007, 2.838, -4.014], [0.0, 4.257, -4.014], [-4.014, 5.676, -2.007], [-2.007, 7.095, -2.007], [0.0, 0.0, -2.007], [-6.021, 7.095, -2.007], [0.0, 5.676, -2.007], [-2.007, 1.419, -2.007], [-2.007, 8.514, 0.0], [-4.014, 4.257, 0.0], [-6.021, 8.514, 0.0], [-4.014, 9.934, 0.0], [-2.007, 2.838, 0.0], [0.0, 4.257, 0.0], [-4.014, 5.676, 2.007], [-2.007, 7.095, 2.007], [-8.028, 5.676, 2.007], [-6.021, 7.095, 2.007], [0.0, 5.676, 2.007], [-2.007, 1.419, 2.007], [-2.007, 8.514, 4.014], [-4.014, 4.257, 4.014], [2.007, 2.838, 4.014], [-4.014, 9.934, 4.014], [-2.007, 2.838, 4.014], [0.0, 4.257, 4.014], [-4.014, 5.676, 6.021], [-2.007, 7.095, 6.021], [-8.028, 5.676, 6.021], [-6.021, 7.095, 6.021], [0.0, 5.676, 6.021], [-2.007, 1.419, 6.021], [-4.023, 9.951, 7.987], [0.021, 4.218, 8.034], [-4.008, 4.262, 8.071], [-2.006, 8.58, 7.96], [-6.002, 8.512, 8.021], [-2.024, 2.823, 8.073], [-1.992, 6.905, 9.753], [3.941, 5.848, 9.871], [0.099, 5.69, 10.007], [-5.966, 7.045, 10.006], [-4.082, 5.445, 10.285], [1.992, 7.227, 10.173], [-3.959, 9.772, 11.52], [-1.898, 8.507, 11.661], [-2.378, 6.085, 12.084], [-0.221, 4.579, 12.296], [-5.496, 8.113, 12.255], [-1.691, 2.611, 12.442], [-4.272, 4.288, 12.634], [-6.77, 6.038, 12.615], [0.838, 2.951, 13.966], [-0.728, 0.884, 14.0], [0.901, 5.858, 14.112], [-4.524, 9.731, 14.093], [-1.669, 7.774, 14.167], [-3.29, 2.672, 14.28], [-4.497, 6.823, 14.24], [-6.032, 4.56, 14.362], [-1.76, 4.841, 14.381], [-6.891, 6.428, 15.796], [-1.334, 2.497, 15.857], [-4.096, 4.421, 15.874], [-2.673, 6.51, 16.099], [0.07, 4.623, 16.201], [-5.373, 8.436, 16.094], [-0.009, 7.29, 16.522], [2.547, 5.394, 16.437], [-2.779, 9.207, 16.488], [-2.059, 4.444, 17.81], [0.614, 2.602, 17.842], [-4.778, 6.4, 17.756], [-4.658, 3.63, 18.161], [-1.984, 1.755, 18.151], [-7.355, 5.558, 18.086], [-2.093, 7.243, 18.434], [0.577, 5.4, 18.538], [-4.78, 9.199, 18.452], [-3.781, 4.914, 20.115], [-1.155, 3.036, 20.115], [-6.432, 6.729, 20.059], [0.17, 7.736, 20.166], [2.921, 5.852, 20.094], [-2.441, 9.573, 20.064], [-1.35, 5.535, 20.138], [1.345, 3.587, 20.082], [-4.019, 7.426, 20.055], [-2.169, 7.262, 21.768], [0.594, 5.348, 21.701], [-4.757, 9.189, 21.693], [-4.743, 3.671, 22.046], [-1.938, 1.707, 22.055], [-7.352, 5.554, 22.085], [-2.059, 4.462, 22.485], [0.648, 2.538, 22.315], [-4.835, 6.399, 22.376], [0.011, 7.385, 23.579], [2.559, 5.316, 23.774], [-2.838, 9.178, 23.761], [-2.724, 6.537, 24.09], [0.12, 4.528, 24.01], [-5.347, 8.351, 24.044], [-4.26, 4.529, 24.338], [-1.241, 2.386, 24.347], [-6.852, 6.377, 24.428]]}}, {"contact_face": "(10-10)", "contact_strains_percent": [3.2, -5.6], "area_angstrom2": 91.1, "formula": "Al52As52Ge31Pd67", "electron_barrier_eV": 0.97, "hole_barrier_eV": 1.02, "interface_energy_J_per_m2": 0.95, "k_mesh": [4, 2, 1], "largest_force_eV_per_angstrom": 0.069, "relaxation_settled": true, "thickest_mixed_layer_angstrom": 1.7, "contact_atoms": 98, "contact_atoms_over_3.6_angstrom_from_the_semiconductors": 69, "structure_from_the_learned_potential": {"lattice_angstrom": [[4.014, 5.676, 0.0], [-12.041, 5.676, 0.0], [-5.57, 2.187, 42.228]], "species": ["Pd", "Pd", "Pd", "Pd", "Ge", "Ge", "Ge", "Ge", "Pd", "Pd", "Pd", "Pd", "Pd", "Pd", "Al", "Ge", "Pd", "Pd", "Pd", "Pd", "Pd", "Ge", "Pd", "Ge", "Pd", "As", "Al", "As", "Al", "As", "Al", "As", "As", "As", "As", "Al", "Al", "As", "Al", "Al", "Al", "Al", "Al", "Al", "As", "As", "As", "As", "Al", "As", "Al", "As", "Al", "As", "Al", "As", "Al", "As", "Al", "As", "Al", "As", "Al", "As", "Al", "As", "Al", "As", "Al", "As", "Al", "As", "Al", "As", "Al", "As", "Al", "As", "Al", "As", "Al", "As", "Al", "As", "Al", "As", "Al", "As", "Al", "As", "Al", "As", "Al", "As", "Al", "As", "Al", "As", "Al", "As", "Al", "As", "Al", "As", "As", "As", "As", "As", "Al", "Al", "Al", "Al", "Al", "As", "Al", "Al", "As", "Al", "As", "As", "As", "Al", "As", "Al", "As", "Al", "Al", "As", "Pd", "Pd", "Pd", "Pd", "Pd", "Pd", "Pd", "Pd", "Ge", "Ge", "Ge", "Ge", "Pd", "Pd", "Pd", "Ge", "Ge", "Pd", "Ge", "Pd", "Pd", "Ge", "Pd", "Pd", "Pd", "Pd", "Pd", "Pd", "Pd", "Pd", "Ge", "Ge", "Ge", "Ge", "Pd", "Pd", "Pd", "Pd", "Pd", "Pd", "Pd", "Pd", "Ge", "Ge", "Ge", "Ge", "Pd", "Pd", "Pd", "Pd", "Pd", "Pd", "Pd", "Pd", "Pd", "Pd", "Pd", "Pd", "Ge", "Ge", "Ge", "Ge", "Pd", "Pd", "Pd", "Pd", "Ge", "Ge", "Ge", "Ge", "Pd", "Pd", "Pd", "Pd"], "cartesian_positions_angstrom": [[2.097, 5.193, -16.612], [-7.14, 3.901, -16.399], [0.068, 2.349, -16.288], [-4.928, 6.426, -16.288], [-4.538, 3.784, -16.027], [-7.46, 11.095, -16.058], [-9.456, 8.347, -16.015], [-2.429, 6.848, -15.963], [-7.68, 6.716, -15.686], [-0.48, 5.309, -15.642], [-2.661, 2.181, -15.598], [-5.859, 9.218, -15.559], [-2.956, 4.93, -14.326], [-0.952, 7.672, -14.135], [-0.938, 3.301, -14.208], [-8.297, 4.833, -14.209], [1.511, 3.836, -14.16], [-10.088, 6.548, -14.111], [3.157, 6.298, -14.116], [-3.651, 7.967, -14.03], [-5.79, 4.701, -14.013], [-5.941, 7.144, -14.0], [-7.99, 8.594, -13.57], [0.787, 6.103, -13.519], [-2.412, 2.536, -12.429], [-7.558, 10.759, -12.423], [-10.004, 8.133, -12.136], [-4.076, 4.37, -12.12], [-1.969, 8.433, -12.016], [0.01, 4.012, -11.94], [-6.146, 8.659, -11.884], [-8.017, 4.159, -11.831], [-2.066, 1.463, -10.16], [-1.953, 7.019, -10.025], [-6.043, 7.117, -9.992], [-8.059, 11.472, -10.08], [-4.011, 5.708, -10.047], [-9.99, 7.117, -9.932], [0.058, 5.612, -9.998], [-8.025, 5.709, -9.907], [-2.038, 2.798, -8.081], [-1.978, 8.481, -8.037], [-6.033, 8.541, -7.994], [-10.018, 8.573, -7.976], [-8.02, 9.986, -8.086], [-4.022, 4.26, -8.052], [-0.023, 4.218, -8.002], [-8.002, 4.214, -7.992], [-8.028, 5.676, -6.021], [-6.021, 7.095, -6.021], [-4.014, 5.676, -6.021], [-2.007, 7.095, -6.021], [-12.041, 5.676, -6.021], [-10.034, 7.095, -6.021], [0.0, 5.676, -6.021], [-2.007, 1.419, -6.021], [-6.021, 8.514, -4.014], [-8.028, 4.257, -4.014], [-6.021, 2.838, -4.014], [-4.014, 4.257, -4.014], [-10.034, 8.514, -4.014], [-8.028, 9.934, -4.014], [-2.007, 2.838, -4.014], [0.0, 4.257, -4.014], [-8.028, 5.676, -2.007], [-6.021, 7.095, -2.007], [-4.014, 5.676, -2.007], [-2.007, 7.095, -2.007], [0.0, 0.0, -2.007], [-10.034, 7.095, -2.007], [0.0, 5.676, -2.007], [-2.007, 1.419, -2.007], [-6.021, 8.514, 0.0], [-8.028, 4.257, 0.0], [-6.021, 2.838, 0.0], [-4.014, 4.257, 0.0], [-10.034, 8.514, 0.0], [-8.028, 9.934, 0.0], [-2.007, 2.838, 0.0], [0.0, 4.257, 0.0], [-8.028, 5.676, 2.007], [-6.021, 7.095, 2.007], [-4.014, 5.676, 2.007], [-2.007, 7.095, 2.007], [-12.041, 5.676, 2.007], [-10.034, 7.095, 2.007], [0.0, 5.676, 2.007], [-2.007, 1.419, 2.007], [-6.021, 8.514, 4.014], [-8.028, 4.257, 4.014], [-6.021, 2.838, 4.014], [-4.014, 4.257, 4.014], [2.007, 2.838, 4.014], [-8.028, 9.934, 4.014], [-2.007, 2.838, 4.014], [0.0, 4.257, 4.014], [-8.028, 5.676, 6.021], [-6.021, 7.095, 6.021], [-4.014, 5.676, 6.021], [-2.007, 7.095, 6.021], [-12.041, 5.676, 6.021], [-10.034, 7.095, 6.021], [0.0, 5.676, 6.021], [-2.007, 1.419, 6.021], [-7.987, 9.932, 7.987], [-4.034, 4.238, 8.015], [-8.017, 4.264, 8.064], [-0.038, 4.246, 8.071], [-10.025, 8.587, 7.952], [-2.015, 8.517, 8.005], [-2.043, 2.822, 8.046], [-5.991, 8.495, 8.061], [-7.989, 11.446, 9.894], [-10.019, 7.173, 9.913], [-8.024, 5.763, 10.035], [-4.079, 5.63, 10.02], [-2.058, 7.01, 9.996], [-0.011, 5.585, 10.141], [-2.031, 1.366, 10.05], [-6.0, 7.132, 10.135], [-7.821, 10.14, 11.876], [-9.614, 8.514, 11.89], [-4.044, 4.029, 11.906], [-2.208, 8.47, 12.01], [-8.092, 4.376, 12.089], [-6.001, 8.455, 12.285], [-2.424, 2.146, 12.34], [0.315, 4.225, 12.42], [-1.536, 5.982, 12.456], [-8.283, 6.814, 13.203], [3.592, 5.658, 13.983], [-5.484, 4.451, 13.987], [-3.432, 7.354, 14.02], [0.846, 6.135, 14.021], [1.609, 2.868, 14.274], [-1.2, 3.183, 14.179], [-3.04, 4.901, 14.27], [-10.164, 6.024, 14.536], [-1.07, 7.568, 14.474], [-8.02, 8.982, 14.62], [-8.381, 4.294, 14.619], [-6.08, 7.53, 14.66], [-3.386, 2.942, 15.958], [-1.654, 1.185, 15.938], [-6.687, 5.464, 16.058], [-1.427, 5.667, 16.264], [0.377, 3.963, 16.347], [-4.277, 5.698, 16.356], [-8.569, 7.105, 16.359], [-4.55, 8.251, 16.458], [-6.483, 9.919, 16.559], [0.692, 1.384, 16.472], [-2.143, 8.698, 16.423], [2.767, 4.393, 16.471], [-6.269, 7.219, 17.926], [0.905, 6.105, 17.807], [-8.102, 4.626, 17.937], [-1.299, 2.94, 17.846], [-8.08, 8.868, 18.36], [-0.961, 7.591, 18.282], [-9.963, 6.205, 18.394], [-2.975, 4.703, 18.251], [-3.516, 7.354, 18.577], [3.568, 5.853, 18.742], [-5.449, 4.487, 18.772], [1.387, 3.203, 18.677], [-6.037, 9.528, 19.906], [-3.049, 2.42, 19.944], [-7.964, 6.586, 20.055], [-0.913, 5.133, 19.789], [-5.431, 6.93, 20.297], [1.551, 5.462, 20.223], [-7.54, 3.96, 20.298], [-0.526, 2.579, 20.267], [-3.561, 5.342, 20.64], [-8.75, 9.405, 20.688], [-1.768, 7.923, 20.644], [-10.699, 6.715, 20.717], [-6.704, 7.85, 22.267], [0.258, 6.34, 22.168], [-8.702, 5.035, 22.293], [-1.662, 3.668, 22.229], [-3.986, 7.86, 22.423], [-1.011, 0.708, 22.252], [-5.96, 4.983, 22.053], [1.056, 3.528, 22.324], [-2.127, 6.188, 22.417], [-7.088, 10.37, 22.216], [-4.036, 3.257, 22.085], [-9.078, 7.54, 22.384], [-3.785, 5.049, 23.828], [-8.697, 9.553, 23.927], [-1.579, 8.253, 23.805], [-10.771, 6.571, 23.871], [-5.572, 6.741, 24.22], [1.431, 5.378, 24.219], [-7.462, 4.128, 24.256], [-0.458, 2.656, 24.208], [-1.088, 5.334, 24.559], [-5.968, 9.449, 24.506], [-2.921, 2.194, 24.496], [-8.076, 6.735, 24.7]]}, "structure_relaxed_in_r2scan": {"lattice_angstrom": [[4.014, 5.676, 0.0], [-12.041, 5.676, 0.0], [-5.54, 2.165, 42.218]], "species": ["Pd", "Pd", "Pd", "Pd", "Ge", "Ge", "Ge", "Ge", "Pd", "Pd", "Pd", "Pd", "Pd", "Pd", "Al", "Ge", "Pd", "Pd", "Pd", "Pd", "Pd", "Ge", "Pd", "Ge", "Pd", "As", "Al", "As", "Al", "As", "Al", "As", "As", "As", "As", "Al", "Al", "As", "Al", "Al", "Al", "Al", "Al", "Al", "As", "As", "As", "As", "Al", "As", "Al", "As", "Al", "As", "Al", "As", "Al", "As", "Al", "As", "Al", "As", "Al", "As", "Al", "As", "Al", "As", "Al", "As", "Al", "As", "Al", "As", "Al", "As", "Al", "As", "Al", "As", "Al", "As", "Al", "As", "Al", "As", "Al", "As", "Al", "As", "Al", "As", "Al", "As", "Al", "As", "Al", "As", "Al", "As", "Al", "As", "Al", "As", "As", "As", "As", "As", "Al", "Al", "Al", "Al", "Al", "As", "Al", "Al", "As", "Al", "As", "As", "As", "Al", "As", "Al", "As", "Al", "Al", "As", "Pd", "Pd", "Pd", "Pd", "Pd", "Pd", "Pd", "Pd", "Ge", "Ge", "Ge", "Ge", "Pd", "Pd", "Pd", "Ge", "Ge", "Pd", "Ge", "Pd", "Pd", "Ge", "Pd", "Pd", "Pd", "Pd", "Pd", "Pd", "Pd", "Pd", "Ge", "Ge", "Ge", "Ge", "Pd", "Pd", "Pd", "Pd", "Pd", "Pd", "Pd", "Pd", "Ge", "Ge", "Ge", "Ge", "Pd", "Pd", "Pd", "Pd", "Pd", "Pd", "Pd", "Pd", "Pd", "Pd", "Pd", "Pd", "Ge", "Ge", "Ge", "Ge", "Pd", "Pd", "Pd", "Pd", "Ge", "Ge", "Ge", "Ge", "Pd", "Pd", "Pd", "Pd"], "cartesian_positions_angstrom": [[2.062, 5.219, -16.585], [-7.171, 3.914, -16.369], [0.018, 2.398, -16.31], [-4.966, 6.447, -16.287], [-4.558, 3.8, -16.016], [-7.505, 11.115, -16.078], [-9.51, 8.331, -16.082], [-2.454, 6.834, -15.967], [-7.722, 6.738, -15.689], [-0.51, 5.294, -15.632], [-2.661, 2.201, -15.552], [-5.872, 9.258, -15.56], [-2.968, 4.961, -14.289], [-0.961, 7.661, -14.158], [-0.942, 3.319, -14.179], [-8.296, 4.848, -14.192], [1.54, 3.795, -14.174], [-10.088, 6.527, -14.1], [3.187, 6.296, -14.102], [-3.658, 7.953, -14.019], [-5.804, 4.707, -13.963], [-5.944, 7.16, -14.052], [-7.97, 8.58, -13.569], [0.797, 6.085, -13.566], [-2.444, 2.502, -12.454], [-7.571, 10.714, -12.388], [-9.97, 8.139, -12.135], [-4.059, 4.355, -12.09], [-1.913, 8.391, -12.018], [0.076, 4.004, -11.936], [-6.114, 8.653, -11.905], [-7.957, 4.124, -11.817], [-2.06, 1.476, -10.142], [-1.951, 7.014, -10.009], [-6.025, 7.125, -9.995], [-8.067, 11.472, -10.075], [-4.005, 5.707, -10.053], [-9.977, 7.092, -9.943], [0.073, 5.626, -10.018], [-7.996, 5.699, -9.917], [-2.033, 2.804, -8.08], [-1.971, 8.486, -8.039], [-6.031, 8.541, -7.999], [-10.016, 8.565, -7.99], [-8.019, 9.984, -8.076], [-4.014, 4.269, -8.047], [-0.016, 4.226, -8.009], [-7.998, 4.215, -7.988], [-8.028, 5.676, -6.021], [-6.021, 7.095, -6.021], [-4.014, 5.676, -6.021], [-2.007, 7.095, -6.021], [-12.041, 5.676, -6.021], [-10.034, 7.095, -6.021], [0.0, 5.676, -6.021], [-2.007, 1.419, -6.021], [-6.021, 8.514, -4.014], [-8.028, 4.257, -4.014], [-6.021, 2.838, -4.014], [-4.014, 4.257, -4.014], [-10.034, 8.514, -4.014], [-8.028, 9.934, -4.014], [-2.007, 2.838, -4.014], [0.0, 4.257, -4.014], [-8.028, 5.676, -2.007], [-6.021, 7.095, -2.007], [-4.014, 5.676, -2.007], [-2.007, 7.095, -2.007], [0.0, 0.0, -2.007], [-10.034, 7.095, -2.007], [0.0, 5.676, -2.007], [-2.007, 1.419, -2.007], [-6.021, 8.514, 0.0], [-8.028, 4.257, 0.0], [-6.021, 2.838, 0.0], [-4.014, 4.257, 0.0], [-10.034, 8.514, 0.0], [-8.028, 9.934, 0.0], [-2.007, 2.838, 0.0], [0.0, 4.257, 0.0], [-8.028, 5.676, 2.007], [-6.021, 7.095, 2.007], [-4.014, 5.676, 2.007], [-2.007, 7.095, 2.007], [-12.041, 5.676, 2.007], [-10.034, 7.095, 2.007], [0.0, 5.676, 2.007], [-2.007, 1.419, 2.007], [-6.021, 8.514, 4.014], [-8.028, 4.257, 4.014], [-6.021, 2.838, 4.014], [-4.014, 4.257, 4.014], [2.007, 2.838, 4.014], [-8.028, 9.934, 4.014], [-2.007, 2.838, 4.014], [0.0, 4.257, 4.014], [-8.028, 5.676, 6.021], [-6.021, 7.095, 6.021], [-4.014, 5.676, 6.021], [-2.007, 7.095, 6.021], [-12.041, 5.676, 6.021], [-10.034, 7.095, 6.021], [0.0, 5.676, 6.021], [-2.007, 1.419, 6.021], [-7.985, 9.942, 7.993], [-4.039, 4.234, 8.013], [-8.013, 4.271, 8.059], [-0.034, 4.253, 8.064], [-10.026, 8.591, 7.954], [-2.016, 8.506, 8.021], [-2.039, 2.823, 8.052], [-5.99, 8.5, 8.067], [-7.977, 11.462, 9.907], [-10.01, 7.188, 9.909], [-8.024, 5.77, 10.032], [-4.087, 5.618, 10.028], [-2.066, 6.978, 9.986], [0.004, 5.575, 10.163], [-2.026, 1.366, 10.045], [-5.998, 7.134, 10.134], [-7.825, 10.131, 11.879], [-9.665, 8.551, 11.899], [-4.06, 3.986, 11.874], [-2.211, 8.484, 11.992], [-8.098, 4.374, 12.061], [-6.003, 8.457, 12.298], [-2.4, 2.134, 12.357], [0.29, 4.227, 12.429], [-1.41, 6.092, 12.46], [-8.304, 6.783, 13.152], [3.641, 5.718, 13.984], [-5.495, 4.464, 13.994], [-3.433, 7.318, 13.988], [0.882, 6.138, 14.099], [1.618, 2.841, 14.276], [-1.201, 3.157, 14.218], [-3.039, 4.866, 14.228], [-10.115, 6.018, 14.566], [-1.071, 7.591, 14.458], [-8.0, 8.972, 14.564], [-8.332, 4.281, 14.607], [-6.082, 7.492, 14.651], [-3.399, 2.907, 15.969], [-1.617, 1.179, 16.0], [-6.632, 5.427, 16.131], [-1.412, 5.618, 16.227], [0.423, 3.945, 16.334], [-4.225, 5.726, 16.315], [-8.539, 7.09, 16.336], [-4.565, 8.246, 16.444], [-6.471, 9.912, 16.524], [0.72, 1.378, 16.488], [-2.165, 8.61, 16.399], [2.798, 4.389, 16.429], [-6.29, 7.26, 17.932], [0.864, 6.09, 17.79], [-8.133, 4.617, 17.949], [-1.316, 3.002, 17.822], [-8.07, 8.937, 18.37], [-1.006, 7.566, 18.297], [-9.996, 6.176, 18.408], [-2.996, 4.752, 18.249], [-3.572, 7.404, 18.612], [3.508, 5.904, 18.742], [-5.465, 4.494, 18.662], [1.385, 3.23, 18.667], [-6.024, 9.524, 19.951], [-3.051, 2.418, 19.908], [-8.004, 6.617, 20.04], [-0.953, 5.181, 19.796], [-5.482, 6.903, 20.302], [1.52, 5.439, 20.214], [-7.519, 4.017, 20.304], [-0.523, 2.596, 20.246], [-3.605, 5.326, 20.624], [-8.764, 9.415, 20.7], [-1.767, 7.973, 20.642], [-10.705, 6.727, 20.711], [-6.701, 7.852, 22.292], [0.282, 6.342, 22.172], [-8.694, 5.024, 22.326], [-1.653, 3.646, 22.214], [-3.984, 7.828, 22.378], [-0.997, 0.694, 22.18], [-5.966, 4.988, 22.062], [1.052, 3.51, 22.366], [-2.1, 6.167, 22.361], [-7.075, 10.365, 22.218], [-4.016, 3.239, 22.078], [-9.071, 7.526, 22.394], [-3.783, 5.065, 23.785], [-8.709, 9.552, 23.923], [-1.59, 8.248, 23.784], [-10.787, 6.578, 23.872], [-5.554, 6.762, 24.212], [1.451, 5.391, 24.201], [-7.497, 4.076, 24.281], [-0.476, 2.629, 24.204], [-1.08, 5.343, 24.554], [-6.011, 9.508, 24.567], [-2.937, 2.204, 24.5], [-8.072, 6.726, 24.715]]}}], "notes_on_the_results": {"notes": ["in all of its cells the two crystals have mixed, so the interface isn't abrupt: the barrier there is that of the mixed layer found, and not of the contact's own crystal and face, and the interface energy includes the heat of that reaction, as far as this thin cell and short search let it go", "the search could add or remove atoms at the chemical potentials given, as if from a reservoir, and the interface energy includes what that gained; had the two crystals been their only source, with pure elements left over, the same cells would give 1.27 J/m², or less if those elements reacted in turn"]}, "run_times": ["structure search with the learned potential PET-MAD, 3 runs (153 to 202 atoms): 549 to 1,028 s each on 16 vCPUs (AMD EPYC, Intel Xeon).", "r²SCAN relaxation in our DFT code, 3 runs (153 to 202 atoms): 209 to 408 s each on 16 vCPUs (AMD EPYC, Intel Xeon).", "r²SCAN single point in our DFT code (157 atoms): 434 s on 60 vCPUs (Intel Xeon).", "r²SCAN single point in our DFT code (153 atoms): 382 s on 16 vCPUs (AMD EPYC).", "r²SCAN single point in our DFT code (202 atoms): 249 s on 60 vCPUs (Intel Xeon)."]}